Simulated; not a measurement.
{"series": "Loss of Cl from HfClₙ(NMe2)₄₋ₙ as a radical, in the gas", "what_changes": "the number of Cl ligands, n", "about": "These values are gathered from the members' own records, and the series may have further members that aren't given here. A pair of members is compared in the methods that have both. The methods disagree on it if two put it in opposite orders, each by more than any stated margin, and it's otherwise too close to tell if one is within that margin. Signs are counted likewise. A percentage is null where the mean size is within the margin. Agreement between methods doesn't show that they're right.", "quantities": [{"quantity": "the reaction's enthalpy at 298 K, in kJ/mol", "methods_and_checks": ["Single points, in Gaussian bases, on PBE0-D3(BJ) structures, with shared vibrational and spin–orbit terms. CCSD(T) is in a triple-zeta basis, with MP2's correction to quadruple zeta. A member may never have been made. The check that follows covers only the members that are marked as within it. On 30 measured transition metals' bond enthalpies (nearly all to F, Cl or methyl, and none of them to Zr or Hf), ωB97M-V is off by a mean of 18 kJ/mol (4.8%), and passes the marks that were set beforehand."], "members": [{"member": "HfCl(NMe2)3", "ωB97M-V": 551.8, "PBE0-D3(BJ)": 538.2, "r²SCAN-D4": 541.9, "ωB97M(2)": 548.3, "CCSD(T)": 543.3}, {"member": "HfCl2(NMe2)2", "ωB97M-V": 532.6, "PBE0-D3(BJ)": 521.5, "r²SCAN-D4": 526.1, "ωB97M(2)": 529.5, "CCSD(T)": 525.5}, {"member": "HfCl3(NMe2)", "ωB97M-V": 513.9, "PBE0-D3(BJ)": 506.5, "r²SCAN-D4": 511.0, "ωB97M(2)": 511.5, "CCSD(T)": 509.3}, {"member": "HfCl4", "ωB97M-V": 503.4, "PBE0-D3(BJ)": 499.5, "r²SCAN-D4": 505.4, "ωB97M(2)": 502.4, "CCSD(T)": 501.2}], "agreement": {"margin": 4.0, "all methods": {"on_each_member's_sign": {"agree": 4, "disagree": 0}, "on_each_pair's_order": {"agree": 6, "disagree": 0}}, "PBE0-D3(BJ) against ωB97M-V": {"on_each_member's_sign": {"agree": 4, "disagree": 0}, "on_each_pair's_order": {"agree": 6, "disagree": 0}, "mean_difference": -9.0, "mean_absolute_difference_as_percent_of_the_mean_size": 1.7, "mean_absolute_difference_in_changes_between_members_as_percent_of_their_mean_size": 20.0}, "r²SCAN-D4 against ωB97M-V": {"on_each_member's_sign": {"agree": 4, "disagree": 0}, "on_each_pair's_order": {"agree": 6, "disagree": 0}, "mean_difference": -4.32, "mean_absolute_difference_as_percent_of_the_mean_size": 1.0, "mean_absolute_difference_in_changes_between_members_as_percent_of_their_mean_size": 24.0}, "ωB97M(2) against ωB97M-V": {"on_each_member's_sign": {"agree": 4, "disagree": 0}, "on_each_pair's_order": {"agree": 6, "disagree": 0}, "mean_difference": -2.5, "mean_absolute_difference_as_percent_of_the_mean_size": 0.5, "mean_absolute_difference_in_changes_between_members_as_percent_of_their_mean_size": 5.0}, "CCSD(T) against ωB97M-V": {"on_each_member's_sign": {"agree": 4, "disagree": 0}, "on_each_pair's_order": {"agree": 6, "disagree": 0}, "mean_difference": -5.6, "mean_absolute_difference_as_percent_of_the_mean_size": 1.1, "mean_absolute_difference_in_changes_between_members_as_percent_of_their_mean_size": 13.1}}}, {"quantity": "the length of the bond that breaks, in Å", "methods_and_checks": ["Relaxed in PBE0-D3(BJ), in the DFT code. On 33 measured gas-phase bond lengths, PBE0-D3(BJ) is off by a mean of 0.009 Å (0.5%), and passes the marks that were set beforehand."], "members": [{"member": "HfCl(NMe2)3", "PBE0-D3(BJ)": 2.39}, {"member": "HfCl2(NMe2)2", "PBE0-D3(BJ)": 2.362}, {"member": "HfCl3(NMe2)", "PBE0-D3(BJ)": 2.333}, {"member": "HfCl4", "PBE0-D3(BJ)": 2.302}]}]}